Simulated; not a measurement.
{"property": "segregation of a dopant, solute or vacancy to a planar fault", "host": "Ag", "host_structure": "fcc", "fault": "intrinsic stacking fault on (1 1 1)", "guest": "Rh on a site of Ag", "series": ["Guests on sites of Ag at the intrinsic stacking fault on (1 1 1) in fcc Ag"], "definition": "A segregation energy is that of the cell with the guest at a site, less that with it at the reference, 13.0 Å from the fault's middle. A negative one means that the fault binds the guest.", "method": "r²SCAN, with plane waves and PAW, in a fixed periodic cell of 132 sites, in which the faults lie 26 Å apart and the guest 10.1 Å from its images. The learned potential PET-MAD, which knows no charge, relaxed 15 starts, with the guest or its neighbours pushed off each site. r²SCAN relaxed every atom, from each ideal site, keeping each start's symmetry. The plane waves faded out smoothly about a cutoff of 450 eV, with Gaussian smearing of 0.2 eV, and energies are taken to zero width. It was relaxed on 4×4×1 k-points, and its energy is on 6×6×2. The DFT code's search for lower electronic states ran on each final structure, on the coarser mesh, and included magnetic ones. PBEsol and RPBE repeated the main sites as single points on r²SCAN's structures, at 360 and 360 eV. The structures were scaled by 0.988 for PBEsol and 1.026 for RPBE, which brings the pure host to that functional's own volume. There is no spin–orbit coupling, and no vibration or temperature. Neighbours are listed out to 3.54 Å, or to 1.22 times the nearest one's distance if that is more.", "known_errors": "No segregation energy has been checked directly. The changes that they imply in an intrinsic fault's energy missed their check against four measured alloys of Cu and Ag, with 5 to 10% of solute: all fell, as measured, but the median error was 75% (8 mJ/m²), and the three of Cu fell too far. Wider or longer cells, or denser k-meshes, moved the energies of ten substitutional solutes in nonmagnetic elemental metals by 0.005 eV (5%) on average, and at most by 0.02. Larger cells weren't tried in compounds. A search with three times the starts and no symmetry changed one of 13 cases drawn at random, none of them an interstitial, by over 0.01 eV. That was Ni in TiN, by 0.06, which can leave its site in several directions. A metal's expansion is an estimate, corrected by the finer mesh's stress and a guessed stiffness, and can differ by 0.05 Å from its relaxed structure's.", "segregation_energy_on_the_site_nearest_the_fault's_middle_eV": {"r2SCAN": 0.038, "PBEsol": 0.055, "RPBE": 0.03}, "agreement": "The methods agree on the sign. They span 0.025, or 61% of their mean size.", "lowest_site_near_the_fault": {"height_ang": -5.93, "segregation_energy_eV": {"r2SCAN": 0.0, "PBEsol": 0.001, "RPBE": 0.0}}, "sites": [{"height_ang": -1.19, "segregation_energy_eV": {"r2SCAN": 0.038, "PBEsol": 0.055, "RPBE": 0.03}, "r2SCAN": {"without_the_guest": {"stacking": "hexagonal", "neighbours_ang": "9 Ag at 2.904, 3 Ag at 2.910", "bader_charge_e": 0.0}, "neighbours_ang": "9 Ag at 2.869, 3 Ag at 2.877", "move_off_the_site_ang": 0.01, "bader_charge_e": -0.24, "segregation_on_the_coarser_mesh_eV": 0.04}}, {"height_ang": -3.56, "segregation_energy_eV": {"r2SCAN": 0.014, "PBEsol": 0.019, "RPBE": 0.012}, "r2SCAN": {"without_the_guest": {"stacking": "cubic", "neighbours_ang": "12 Ag at 2.904", "bader_charge_e": 0.0}, "neighbours_ang": "3 Ag at 2.862, 9 Ag at 2.870", "move_off_the_site_ang": 0.0, "bader_charge_e": -0.24, "segregation_on_the_coarser_mesh_eV": 0.017}}, {"height_ang": -5.93, "segregation_energy_eV": {"r2SCAN": 0.0, "PBEsol": 0.001, "RPBE": 0.0}, "r2SCAN": {"without_the_guest": {"stacking": "cubic", "neighbours_ang": "12 Ag at 2.903", "bader_charge_e": 0.0}, "neighbours_ang": "6 Ag at 2.864, 6 Ag at 2.871", "move_off_the_site_ang": 0.0, "bader_charge_e": -0.24, "segregation_on_the_coarser_mesh_eV": 0.002}}, {"height_ang": -10.67, "segregation_energy_eV": {"r2SCAN": 0.0}, "r2SCAN": {"without_the_guest": {"stacking": "cubic", "neighbours_ang": "12 Ag at 2.903", "bader_charge_e": 0.0}, "neighbours_ang": "6 Ag at 2.864, 6 Ag at 2.871", "move_off_the_site_ang": 0.0, "bader_charge_e": -0.24, "segregation_on_the_coarser_mesh_eV": 0.0}}, {"height_ang": 13.04, "role": "the reference", "stands_at_eV": 0.0, "r2SCAN": {"without_the_guest": {"stacking": "cubic", "neighbours_ang": "12 Ag at 2.903", "bader_charge_e": 0.0}, "neighbours_ang": "6 Ag at 2.864, 6 Ag at 2.871", "move_off_the_site_ang": 0.0, "bader_charge_e": -0.24}}], "change_in_the_fault's_energy_for_each_percent_of_those_sites_mJ_per_m2": {"about": "It's an estimate for dilute guests spread at random, with no segregation. One part sums the energies on the 6 atomic planes of Ag nearest the fault, and is uncertain by about 0.7, from the reference alone. The other is from the fault's own stress, as each per cent changes the lattice by −0.088%, taken as alike along all axes.", "r2SCAN": 2.1, "its_parts": {"from_the_sites": 2.3, "from_the_lattice": -0.2}}, "relaxation_volume_at_the_reference_from_the_cell's_pressure_r2SCAN_ang3": -4.6, "clean_fault_r2SCAN": {"energy_mJ_per_m2": 18.7, "expansion_along_the_normal_ang": 0.02, "volume_for_each_site_ang3": 17.3}, "perfect_crystal_r2SCAN": {"space_group": "Fm-3m (225)", "unstrained_cell_to_which_the_indices_refer": {"a_ang": 4.105, "b_ang": 4.105, "c_ang": 4.105, "alpha": 90.0, "beta": 90.0, "gamma": 90.0}, "bulk_modulus_at_fixed_shape_and_sites_GPa": 103}, "structures_r2SCAN": {"about": "The atoms are those nearest the guest, in Å from it, with z along the fault's normal.", "cell_ang": [[8.708, -5.028, 0.0], [0.0, 10.055, 0.0], [0.0, 0.0, 26.087]], "at_a_height_of_-1.19_ang": ["Rh 0.000 0.000 0.000", "Ag 1.434 0.828 -2.340", "Ag 0.000 -1.656 -2.340", "Ag -1.434 0.828 -2.340", "Ag 1.435 2.486 0.005", "Ag 2.870 0.000 0.005", "Ag -1.436 -2.486 0.005", "Ag 1.436 -2.486 0.005", "Ag -2.870 0.000 0.005", "Ag -1.435 2.486 0.005", "Ag 1.432 0.827 2.354", "Ag 0.000 -1.653 2.354", "Ag -1.432 0.827 2.354", "Ag -2.909 -1.679 -2.366", "Ag 2.909 -1.679 -2.366", "Ag 0.000 3.359 -2.366", "Ag -2.909 -1.680 2.381", "Ag 2.909 -1.680 2.381", "Ag 0.000 3.359 2.381", "Ag 0.000 0.000 4.746", "Ag -1.452 -0.838 -4.726", "Ag 0.000 1.677 -4.726", "Ag 1.452 -0.838 -4.726", "Ag 2.897 3.349 -2.361", "Ag 4.349 0.834 -2.361", "Ag -1.452 -4.183 -2.361", "Ag 1.452 -4.183 -2.361", "Ag -4.349 0.834 -2.361", "Ag -2.897 3.349 -2.361", "Ag -4.350 -2.512 0.005"], "at_the_reference": ["Rh 0.000 0.000 0.000", "Ag 1.434 0.828 -2.338", "Ag -1.434 -0.828 2.338", "Ag 1.434 -0.828 2.338", "Ag 0.000 -1.655 -2.338", "Ag 0.000 1.655 2.338", "Ag -1.434 0.828 -2.338", "Ag 1.435 2.486 0.000", "Ag 2.871 0.000 0.000", "Ag -1.435 -2.486 0.000", "Ag 1.435 -2.486 0.000", "Ag -2.871 0.000 0.000", "Ag -1.435 2.486 0.000", "Ag 2.910 1.680 2.367", "Ag -2.910 -1.680 -2.367", "Ag 0.000 -3.361 2.367", "Ag 2.910 -1.680 -2.367", "Ag -2.910 1.680 2.367", "Ag 0.000 3.361 -2.367", "Ag 1.452 0.838 4.725", "Ag -1.452 -0.838 -4.725", "Ag 0.000 -1.676 4.725", "Ag 1.452 -0.838 -4.725", "Ag -1.452 0.838 4.725", "Ag 0.000 1.676 -4.725", "Ag -4.349 -0.833 2.362", "Ag 2.895 3.350 -2.362", "Ag -2.895 -3.350 2.362", "Ag 4.349 0.833 -2.362", "Ag -1.453 -4.182 -2.362"]}, "run_times": ["r²SCAN relaxation of the perfect crystal, in the DFT code (1 atoms): 11 s on 8 vCPUs (AMD EPYC).", "r²SCAN relaxation of a fault, with single points of it and of the perfect crystal, in the DFT code (11 atoms): 228 s on 16 vCPUs (AMD EPYC).", "a search of a guest's sites and forms on the learned potential PET-MAD (132 atoms): 39 s on 16 vCPUs (Intel Xeon).", "r²SCAN runs of the wide cell without a guest, in the DFT code, 2 runs (132 atoms): 78 to 190 s each on 16 vCPUs (AMD EPYC, Intel Xeon 6975P-C).", "r²SCAN relaxation and single point of a guest at one site, in the DFT code, 5 runs (132 atoms): 1,074 to 2,756 s each on 16 vCPUs (AMD EPYC 9755, Intel Xeon, Intel Xeon 6975P-C, Intel Xeon Platinum 8488C).", "PBEsol search for the perfect crystal's volume, in the DFT code (1 atoms): 5 s on 8 vCPUs (AMD EPYC).", "PBEsol single points on r²SCAN's structures, in the DFT code, 4 runs (132 atoms): 400 to 1,276 s each on 16 vCPUs (AMD EPYC 9755, Intel Xeon 6975P-C).", "RPBE search for the perfect crystal's volume, in the DFT code (1 atoms): 6 s on 8 vCPUs (AMD EPYC).", "RPBE single points on r²SCAN's structures, in the DFT code, 4 runs (132 atoms): 616 to 2,042 s each on 16 vCPUs (AMD EPYC 9755, Intel Xeon 6975P-C, Intel Xeon Platinum 8259CL)."]}